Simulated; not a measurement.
{"formula": "C14H28CoN2O16P4", "space_group": "P-1", "property": "band gap and magnetic moments under pressure", "method": {"name": "r²SCAN+rVV10, from cells of slightly less and more volume with the shape and atoms relaxed, at 0 K", "program": "dft", "known_error": "In our tests of r²SCAN on nine mostly stiff crystals without moments, the gap's dE/d ln V was on average 1.0 eV from the measured one and its dE/dP 7 meV per GPa, though a soft crystal's error per GPa can be many times that, and those tests say nothing of a magnet's slopes."}, "notes": ["The remaining notes are on the crystal's structure and ground state.", "Without a U, the gap in r²SCAN+rVV10 of a compound with moments on an open d shell can be several times too narrow.", "r²SCAN+rVV10 can choose the wrong magnetic order, or give one to a crystal that really has none."], "caution": "The crystal's structure or ground state is in some doubt; see the notes after the results.", "structure": {"cell": {"a": 7.397, "b": 7.347, "c": 11.54, "alpha": 96.83, "beta": 94.59, "gamma": 104.99}, "sites": [["N", "2i", 0.1916, 0.204, 0.7342], ["H", "2i", 0.0656, 0.7231, 0.6275], ["H", "2i", 0.0817, 0.5301, 0.1411], ["H", "2i", 0.1409, 0.6505, 0.3478], ["H", "2i", 0.0867, 0.0882, 0.7471], ["H", "2i", 0.1814, 0.8999, 0.3611], ["H", "2i", 0.1677, 0.3227, 0.7837], ["H", "2i", 0.2561, 0.796, 0.4796], ["H", "2i", 0.2374, 0.308, 0.289], ["H", "2i", 0.2463, 0.3557, 0.0453], ["H", "2i", 0.3172, 0.184, 0.7701], ["H", "2i", 0.3664, 0.2132, 0.0178], ["H", "2i", 0.444, 0.9039, 0.7793], ["H", "2i", 0.4938, 0.243, 0.6235], ["H", "2i", 0.5202, 0.2966, 0.4153], ["Co", "1a", 0, 0, 0], ["C", "2i", 0.0402, 0.2407, 0.5431], ["C", "2i", 0.0581, 0.2689, 0.4267], ["C", "2i", 0.1441, 0.7778, 0.4085], ["C", "2i", 0.201, 0.2307, 0.611], ["C", "2i", 0.2286, 0.2874, 0.3801], ["C", "2i", 0.3726, 0.2501, 0.5667], ["C", "2i", 0.3866, 0.2791, 0.4506], ["P", "2i", 0.2239, 0.7318, 0.861], ["P", "2i", 0.2948, 0.7868, 0.1154], ["O", "2i", 0.1055, 0.8694, 0.8626], ["O", "2i", 0.1181, 0.5242, 0.8428], ["O", "2i", 0.1375, 0.8801, 0.1195], ["O", "2i", 0.2238, 0.5712, 0.1311], ["O", "2i", 0.2429, 0.2328, 0.0011], ["O", "2i", 0.3614, 0.7791, 0.9845], ["O", "2i", 0.3711, 0.764, 0.7709], ["O", "2i", 0.4726, 0.8795, 0.1959]], "relaxed_in": "r²SCAN+rVV10", "starting_structure": "a measured one from the Crystallography Open Database"}, "values": {"gap_slope_with_pressure_meV_per_GPa": null, "gap_slope_with_log_volume_eV": null, "least_direct_gap_slope_with_log_volume_eV": null, "log_moment_slope_with_log_volume": null, "hydrostatic_bulk_modulus_GPa": null}, "ground_state": {"method": "r²SCAN+rVV10", "program": "dft", "energy_above_hull_meV_per_atom": 74, "band_gap_eV": 1.97, "magnetic_order": "ferromagnetic", "kind_of_order_is_decided_in_this_method": false}, "notes_on_the_results": {"notes": ["Under pressure the structure rearranges, with atoms moving by up to 0.13 Å, so the numbers that follow may be far off, and don't count as results. With 2% less and more volume (steps of 0.02 in ln V), and the shape and atoms relaxed, in the same magnetic order, the pressure changes by +0.33 and −0.27 GPa, which is a bulk modulus of 14.9 GPa. Each 1% of volume changes a by 0.18%, b by 0.23% and c by 0.39%, and the angles too. The r²SCAN+rVV10 gap changes by −5 meV when squeezed and by +5 meV when stretched, so dE/d ln V is 0.25 eV and dE/dP is −16.7 meV per GPa. The least direct gap changes by −5 meV when squeezed and by +5 meV when stretched, so its dE/d ln V is 0.25 eV and its dE/dP is −16.9 meV per GPa. The moments are too weak for a slope, at 0.047 μB per atom. From the squeezed cell to the stretched one, the integral of the spin density's size is 0.047, 0.047 and 0.047 μB per atom.", "The remaining notes are on the crystal's structure and ground state.", "The magnetic order is undecided, since the lowest states are too close to rank with confidence. The spins lie 7.3 Å or more apart and hardly couple, so they would be paramagnetic at all but the lowest temperatures."]}, "run_times": {"this_property": ["r²SCAN+rVV10 relaxation in a fixed cell, 11 runs (65 atoms, 75 k-points, spin-polarised): from 2.6 min (7 steps) to 12 min (9 steps) on 16 vCPUs, summing to 72 min.", "r²SCAN+rVV10 single point with band energies, 3 runs (65 atoms, 75 k-points, bands at 63 k-points, spin-polarised): 2.4 to 2.8 min each on 16 vCPUs (Intel Xeon), summing to 7.7 min.", "Together these used 21 vCPU-hours."]}}